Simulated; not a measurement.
{"formula": "NaTl", "space_group": "Fd-3m", "property": "plasma frequency and Fermi velocity", "method": {"name": "r²SCAN", "program": "Our DFT code and BoltzTraP2 26.3.1", "known_error": "In our tests on 28 metals, its plasma frequencies missed the measured ones by 13% in the median and were mostly too high, most of all in the magnets Fe and FeSn, at 1.7 and 2.6 times the measured."}, "notes": ["BoltzTraP2 interpolated the bands from 1059 irreducible k-points. The sums over the Fermi surface are at 300 K, without spin–orbit coupling. The plasma frequency is Drude's, unscreened. All electrons are taken to have one mean free path λ, which isn't calculated. Correlations that make electrons heavier are left out."], "caution": "The crystal's structure or ground state is in some doubt; see the notes after the results.", "structure": {"origin_choice": 2, "cell": {"a": 7.489}, "sites": [["Na", "8a", 0.125, 0.125, 0.125], ["Tl", "8b", 0.375, 0.375, 0.375]], "relaxed_in": "r²SCAN", "starting_structure": "a measured one from the Crystallography Open Database"}, "values": {"plasma_frequency_eV": 3.72, "rms_fermi_velocity_1e5_m_per_s": 7.57, "resistivity_times_mean_free_path_1e-16_ohm_m2": 28.7}, "ground_state": {"method": "r²SCAN", "program": "our DFT code", "energy_above_hull_meV_per_atom": 0, "magnetic_order": "none"}, "notes_on_the_results": {"notes": ["The remaining notes are on the crystal's structure and ground state.", "Only estimates put some other structures of this formula higher, so one may still be lower. They rest partly on a stored DFT result in VASP's r²SCAN, shifted by a fit to the scale of our DFT code's r²SCAN, and partly on structures that a learned potential relaxed, and DFT didn't.", "Spin–orbit coupling takes the ground state's density of states at the Fermi level from 0.26 to 0.18 per eV per atom."]}, "run_times": {"this_property": ["Our DFT code, r²SCAN single point with band energies, 8 runs (4 atoms, 432 k-points): from 5 s (bands at 35 k-points) to 13 s (bands at 320 k-points) on 4 vCPUs (AMD EPYC), summing to 69 s.", "Our DFT code, r²SCAN single point with band energies (4 atoms, 432 k-points, bands at 1,059 k-points): 9 s on 16 vCPUs (AMD EPYC).", "BoltzTraP2, band interpolation and Boltzmann transport, 5 runs (4 atoms, 4 bands): from 8 s (35 irreducible k-points) to 21 s (1,059 irreducible k-points) on 4 vCPUs (AMD EPYC), summing to 57 s.", "Together these used 11 vCPU-minutes."]}}